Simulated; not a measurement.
{"formula": "Na3Tb2TmS6", "space_group": "C2/m", "property": "electric field gradients and quadrupole couplings", "method": {"name": "r²SCAN", "program": "our DFT code", "known_error": "In our tests on 74 crystals, 83 quadrupole couplings of various elements lay typically 10% from the measured ones, and within 25% four times in five, though small ones can be far off."}, "notes": ["The gradients are for atoms at rest. Vzz is the tensor's principal value of largest size. A coupling is the size of eQVzz/h, for the isotope's tabulated quadrupole moment Q (Stone, IAEA, INDC(NDS)-0833, 2021). A site's number counts its element's sites in the structure's order.", "Any hyperfine field from the 4f moments of Tb and Tm is left out.", "The remaining notes are on the crystal's structure and ground state.", "Tb and Tm are calculated as trivalent, with their 4f electrons held in the core, so those moments and levels are left out. Their PAW files are pslibrary's, regenerated with an added f projector that was set by agreement with VASP.", "Tm's empty 4f level may really lie below the conduction band, and narrow the gap.", "The gap in r²SCAN is usually too narrow, unless a real 4f level lies inside it."], "values": {"sites": {"Na1": {"Vzz_1e21_V_per_m2": -0.194, "asymmetry": 0.61, "Vzz_axis": "at 44° to its shortest bond (to S)", "isotope": "23Na", "quadrupole_coupling_size_MHz": 0.488, "highest_NQR_line_MHz": 0.259}, "Na2": {"Vzz_1e21_V_per_m2": -0.163, "asymmetry": 0.11, "Vzz_axis": "at 37° to its shortest bond (to S)", "isotope": "23Na", "quadrupole_coupling_size_MHz": 0.409, "highest_NQR_line_MHz": 0.205}, "Tb": {"Vzz_1e21_V_per_m2": null}, "Tm": {"Vzz_1e21_V_per_m2": null}, "S1": {"Vzz_1e21_V_per_m2": 0.31, "asymmetry": 0.22, "isotope": "33S", "quadrupole_coupling_size_MHz": 0.518, "highest_NQR_line_MHz": 0.261}, "S2": {"Vzz_1e21_V_per_m2": 0.3, "asymmetry": 0.02, "isotope": "33S", "quadrupole_coupling_size_MHz": 0.506, "highest_NQR_line_MHz": 0.253}}}, "structure": {"cell": {"a": 6.867, "b": 11.895, "c": 7.001, "beta": 109.09}, "sites": [["Na", "2a", 0, 0, 0], ["Na", "4g", 0, 0.3332, 0], ["Tb", "4h", 0, 0.1666, 0.5], ["Tm", "2d", 0, 0.5, 0.5], ["S", "4i", 0.2473, 0, 0.7276], ["S", "8j", 0.2403, 0.3356, 0.728]], "relaxed_in": "r²SCAN", "starting_structure": "a calculated one from the Alexandria database"}, "ground_state": {"method": "r²SCAN", "program": "our DFT code", "energy_above_hull_meV_per_atom": 1, "magnetic_order_without_4f_moments": "none"}, "notes_on_the_results": {"notes": ["In 10²¹ V/m², Vzz comes out as +3.4 (asymmetry 0.03) at Tb and +2.31 (asymmetry 0.10) at Tm. That isn't given as a value, since the 4f electrons are frozen as a round shell, which leaves out their own gradient."]}, "run_times": {"this_property": ["Our DFT code, r²SCAN single point with electric field gradients (12 atoms, 160 k-points): 26 s on 4 vCPUs (Intel Xeon)."]}}